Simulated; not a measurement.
{"step": "(CH3)2NNH2* → N(CH3)2* + NH2*", "covered_by": "NH*, 12 in the cell, or 10.7 a nm²", "face": "Mo(110)", "about": "Part of a network of reactions for the thermal atomic layer deposition of Mo on itself. The slab was cut from the crystal at rev-vdW-DF2's lattice (a = 3.149 Å), and is 6.7 Å thick, with its lowest 50% of atoms held. In rev-vdW-DF2's tests of this slab with Cl, CO and an adatom, a finer k-mesh than the energies' moved an energy of adsorption by up to 0.03 eV (1.5%), a wider cell (where the site was the same) by 0.02 eV (0.8%), and more held layers by 0.02 eV (0.9%), where the percentages are of those energies' mean size. ", "method": "Plane-wave PAW DFT in our DFT code. rev-vdW-DF2 made the structures and vibrations, from starts that learned potentials proposed, and r²SCAN+rVV10, optB88-vdW and RPBE are single points on those structures. optB88-vdW is close kin to rev-vdW-DF2, so their agreement shows little. RPBE has no dispersion, so it binds large fragments too weakly, to the slab and to each other. A star marks what is adsorbed. Energies are electronic, with no zero-point energy unless they say so. PET-MAD ran with D3 dispersion. The slab is Mo64, with its lowest 32 atoms held, in a cell of 1.12 nm² by 25 Å, with a dipole correction. Its k-mesh is 2×2 shifted for structures and 3×3 for energies, which are extrapolated from a Gaussian smearing of 0.2 eV. Each energy had a search for lower electronic states. rev-vdW-DF2's also tested for a magnet, and the other methods have spin only where it found one. In a bond or a structure the slab's atoms are marked (s) and the layer's (l), and z is from the slab's highest atom under the layer alone. Atoms count as bonded within 1.22 times the sum of their covalent radii plus 0.1 Å, and hollows of different stacking aren't told apart. Wavenumbers are with the slab held still, so by the reduced mass the stretch of a bond to one of its atoms is too low, by up to about half where that atom is much the lighter. The layer is held still too, so the stretch of a heavy atom's bond to one of its light atoms can be several times too low. The layer's copies are spectators, and whatever the equation names is added to them. Every structure has that same count, which stay whole on the slab but are arranged anew, and its energy is taken against the layer alone, as its own search arranged it, which needn't be the lowest way. What is added can squeeze the spectators into the rest of a small cell, which can cost more than on a wide face at this coverage. Only a metal atom that is added, bare or in a complex, may bond to spectators, and not if one of its ligands is their like. Any other bond to one counts as another species, and so as another step. Whether such a layer would form, or last at a process's temperature, isn't tested here. Each reactant and product is at its lowest found, in a cell of its own with the whole layer.", "the_layer_alone_in_rev-vdW-DF2": {"copies_by_their_bonds": {"N to 3 Mo": 8, "N to 4 Mo": 4}}, "search": "The learned potential PET-MAD began 18 scans and 40 guesses with the bonds half made, tried tops in 112 further arrangements of the spectators, and refined the lowest. DFT tried 2 of its lowest paths, and a lower one may exist. Moves between sites, of the spectators too, are taken to be faster than the step.", "known_errors": ["Against 15 barriers of small molecules on Ru, Rh, Ir and NiAl, derived from measurements (three are those of functionals that match molecular beams, one of them RPBE), the mean absolute error was 0.41 eV (46% of the mean size) in rev-vdW-DF2, 0.50 (55%) in r²SCAN+rVV10, 0.35 (39%) in optB88-vdW and 0.16 (18%) in RPBE. On average rev-vdW-DF2 put the 7 from the gas 0.56 eV (77%) too low, the 5 splittings on the surface 0.29 eV (31%) too low and the 3 recombinations 0.28 eV (22%) too high. In rev-vdW-DF2, 29 differences between them of over 0.2 eV (0.87 on average) were 58% off, and 86% had the right sign. So rev-vdW-DF2 missed our pass mark (0.2 eV and 25%, with differences under 50% off and 85% right in sign). RPBE met it. Trends between faces are barely tested. No measured case had a halogen, a precursor or a large ligand, or was on Mo or a silicide.", "That check is of clean faces. Among spectators only two values were checked, water's binding among O on Ru and CO's barrier to burning among O on Rh (with 0.44 of a layer, against the measured 0.5), and the mean absolute error was 0.18 eV (20% of the mean size) in rev-vdW-DF2, 0.33 (37%) in r²SCAN+rVV10, 0.18 (21%) in optB88-vdW and 0.27 (30%) in RPBE. These are too few for a pass.", "A lower arrangement may exist. A fragment that is no step's reactant has seldom had such a start.", "Of 161 random states and tops on covered faces, a search twice as long from another seed found one lower by over 0.1 eV for 29 (18%), by 1.12 eV at most, and only a higher one for 25. It found one for 1 of the 2 that had none.", "In 14 random cases with no spin in the narrower cells, VASP's r²SCAN+rVV10 gave the saddles' heights over their two ends within 0.008 eV of this program's on average (1.0% of their mean size), and 0.04 eV at worst."], "outcome": "The top is a saddle that was converged on DFT's forces, with a negative curvature along its mode. DFT relaxations from its two sides gave the structures before and after it. Those could stop at 0.05 eV/Å, so either may be a shelf and no true minimum.", "top_above_the_reactants_eV": {"covered": {"rev-vdW-DF2": 0.73, "r²SCAN+rVV10": 0.74, "optB88-vdW": 0.72, "RPBE": 1.21, "range": "0.49 eV, 58% of their mean size (0.02 eV without RPBE)"}, "clean": {"rev-vdW-DF2": 0.34, "r²SCAN+rVV10": 0.45, "optB88-vdW": 0.29, "RPBE": 0.32}}, "top_above_the_free_molecule_eV": {"covered": {"rev-vdW-DF2": 0.11, "r²SCAN+rVV10": 0.07, "optB88-vdW": -0.01, "RPBE": 1.21, "range": "1.22 eV, 349% of their mean size (0.12 eV without RPBE)", "signs": "too near zero to tell"}, "clean": {"rev-vdW-DF2": -1.44, "r²SCAN+rVV10": -1.52, "optB88-vdW": -1.51, "RPBE": -0.29}}, "rise_of_the_top_from_the_clean_face_eV": {"rev-vdW-DF2": 1.55, "r²SCAN+rVV10": 1.59, "optB88-vdW": 1.5, "RPBE": 1.5, "range": "0.09 eV, 6% of their mean size (0.09 eV without RPBE)", "signs": "agree"}, "rates": {"about": "By transition-state theory, at kT/h over the highest in free energy of the top and the two sides, with no tunnelling, diffusion or count of equivalent paths. Where two fragments meet, a constant is per site, and is to be multiplied by both coverages. The adsorbate's atoms vibrate harmonically on a rigid slab, with imaginary modes and those under 50 cm⁻¹ raised to that, which understates the entropy of what is loosely bound. They leave out the layer's own vibrations and the entropy of its arrangements. The products apart have no energy here, so no rise to them is counted.", "°C": [200, 300, 400], "forward": {"rev-vdW-DF2_zero_point_change_to_the_top_eV": -0.11, "rev-vdW-DF2_prefactor_over_the_top_at_300_°C_per_s": "1.1e+12", "log10_rate_constant_per_s": {"rev-vdW-DF2": [5.4, 6.6, 7.4], "r²SCAN+rVV10": [5.3, 6.5, 7.4], "optB88-vdW": [5.5, 6.7, 7.5], "RPBE": [0.3, 2.4, 3.9], "range": [5.2, 4.3, 3.6], "range_without_RPBE": [0.2, 0.2, 0.1]}}, "from_the_gas": {"about": "Of an ideal gas that is trapped at every collision, and then either leaves or takes this step, on 15 sites a nm². It assumes a free way to where the path begins, which may be a ready hole in the layer, so the real chance may be orders of magnitude lower.", "collisions_per_site_and_s_at_10_Pa": [10000.0, 9500.0, 8700.0], "log10_chance_per_collision_if_the_way_in_is_free": {"rev-vdW-DF2": [-4.5, -4.3, -4.1], "r²SCAN+rVV10": [-4.1, -4.0, -3.8], "optB88-vdW": [-3.3, -3.3, -3.3], "RPBE": [-16.3, -14.0, -12.4], "range": [13.0, 10.7, 9.1], "range_without_RPBE": [1.2, 1.0, 0.8]}}}, "in_rev-vdW-DF2": {"apart": {"(CH3)2NNH2*": "no bond to the slab"}, "along_the_path": {"before": {"eV_against_the_top_on_the_structures_mesh": -0.51, "parting_N5–N10_Å": 1.47, "bonded": "N to 1 Mo"}, "top": {"eV_against_the_top_on_the_structures_mesh": 0.0, "parting_N5–N10_Å": 2.01, "bonded": "N to 1 Mo"}, "after": {"eV_against_the_top_on_the_structures_mesh": -1.83, "parting_N5–N10_Å": 3.42, "bonded": "H to 2 Mo; N to 2 Mo"}}, "at_the_top": {"bonds_to_the_slab_Å": {"N10–Mo(s)": [2.17]}, "own_bonds_Å": {"C1–N5": 1.44, "N5–C6": 1.43}, "bader_charge_e": -0.38, "bader_charges_e": {"C1": 0.35, "N5": -0.79, "C6": 0.33, "N10": -0.9}, "work_function_eV": {"the_layer_alone": 2.9, "with_it": 3.08}, "wavenumbers_cm-1": "319i 57 65 92 126 167 198 238 331 338 400 444 541 854 866 906 1021 1045 1067 1150 1172 1330 1377 1387 1421 1422 1430 1482 2509 2798 2847 2885 2909 2949 3343 3456", "to_the_nearest_spectators_Å": ["H4–H(l) 1.94", "H11–N(l) 2.06", "H8–H(l) 2.47"], "structure_Å": "C1 0.00 0.00 4.29; H2 -0.34 1.04 4.41; H3 0.28 -0.36 5.30; H4 0.94 0.01 3.69; N5 -1.07 -0.82 3.78; C6 -0.67 -2.14 3.39; H7 -1.30 -2.90 3.87; H8 0.40 -2.37 3.61; H9 -0.81 -2.30 2.28; N10 -1.67 0.12 2.10; H11 -2.59 -0.28 2.30; H12 -1.65 1.03 2.57; Mo(s) -0.79 0.01 0.12; H(l) 1.09 -0.90 1.99; N(l) -3.91 -1.43 1.21; H(l) 1.91 -3.46 1.99"}}, "notes": ["(CH3)2NNH2* is bound differently on the clean face (N to 1 Mo (×2)), so the two faces' values are of unlike states.", "Past the top further bonds part, to give CH3NCH2* + NH2* + H*, so the path doesn't end at the equation's products."], "doubts": ["The barrier to getting through the layer from the gas has no estimate here, and may be what limits this step."], "run_times": ["a search for a fragment's layers with the learned potential PET-MAD (100 atoms): 1,037 s on 16 vCPUs (AMD EPYC).", "anneals by molecular dynamics, and relaxations with a learned potential, and not DFT (88 atoms): 86 s on one shared H100.", "relaxations with a learned potential, and not DFT (88 atoms): 1 s on one shared H100.", "rev-vdW-DF2 relaxation of a slab in our DFT code, 4 runs (88 atoms): 40 to 48 s each on 16 vCPUs (AMD EPYC).", "rev-vdW-DF2 single point on a slab in our DFT code, with a search for lower electronic states, 4 runs (88 to 100 atoms): 22 to 559 s each on 16 vCPUs (AMD EPYC, Intel Xeon).", "a search for a fragment's poses with the learned potential PET-MAD (76 atoms): 251 s on 16 vCPUs (AMD EPYC).", "a search for a step's saddles with the learned potential PET-MAD, 2 runs (76 to 100 atoms): 866 to 2,192 s each on 16 vCPUs (AMD EPYC).", "a search for a fragment's poses among spectators with the learned potential PET-MAD (100 atoms): 410 s on 16 vCPUs (AMD EPYC).", "rev-vdW-DF2 search for a saddle and its ends in our DFT code, with the learned potential PET-MAD choosing the steps (100 atoms): 4,992 s on 16 vCPUs (Intel Xeon).", "r²SCAN+rVV10 single point on a slab in our DFT code, with a search for lower electronic states, 2 runs (88 to 100 atoms): 134 to 555 s each on 16 vCPUs (AMD EPYC, Intel Xeon).", "optB88-vdW single point on a slab in our DFT code, with a search for lower electronic states, 2 runs (88 to 100 atoms): 40 to 180 s each on 16 vCPUs (AMD EPYC, Intel Xeon).", "RPBE single point on a slab in our DFT code, with a search for lower electronic states, 2 runs (88 to 100 atoms): 44 to 85 s each on 16 vCPUs (AMD EPYC).", "rev-vdW-DF2 force constants of an adsorbate by finite differences in our DFT code, 2 runs (100 atoms): 822 to 1,531 s each on 16 vCPUs (Intel Xeon)."]}